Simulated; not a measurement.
{"formula": "Mn(C2H4N4)2(C2O4)", "space_group": "Pnnm", "property": "a calculation that gave no result", "of": {"calculation": "magnetocrystalline anisotropy", "settings": {"functional": "r2SCAN", "self-consistent": false}}, "method": {"name": "magnetocrystalline anisotropy, for the crystal as relaxed in r²SCAN+rVV10", "program": "dft"}, "notes": ["The remaining notes are on the crystal's structure and ground state.", "Without a U, the gap in r²SCAN+rVV10 of a compound with moments on an open d shell can be several times too narrow.", "r²SCAN+rVV10 can choose the wrong magnetic order, or give one to a crystal that really has none."], "structure": {"cell": {"a": 5.598, "b": 14.326, "c": 7.051}, "sites": [["Mn", "2a", 0, 0, 0], ["C", "4f", 0, 0.5, 0.3899], ["C", "4g", 0.1597, 0.2944, 0], ["C", "4g", 0.1608, 0.7902, 0], ["O", "8h", 0.1976, 0.4898, 0.3086], ["N", "4g", 0.0239, 0.1534, 0], ["N", "4g", 0.0839, 0.7012, 0], ["N", "4g", 0.2287, 0.2069, 0], ["N", "4g", 0.2398, 0.6248, 0], ["H", "4g", 0.2758, 0.3546, 0], ["H", "4g", 0.3484, 0.8082, 0], ["H", "8h", 0.2058, 0.5847, 0.1165]], "relaxed_in": "r²SCAN+rVV10", "starting_structure": "a measured one from the Crystallography Open Database"}, "ground_state": {"method": "r²SCAN+rVV10", "program": "dft", "energy_above_hull_meV_per_atom": 259, "magnetic_order": "antiferromagnetic"}, "notes_on_the_results": {"notes": ["The anisotropy is not settled, since the spins' response to spin–orbit coupling comes out unstable. An unstable response may be the method's fault, or the calculated collinear order may be no minimum."]}, "run_times": {"this_calculation": ["r²SCAN single point with force-theorem magnetic anisotropy, stopped by an error, 3 runs (108 atoms, 8 k-points, spin-polarised): 8.4 to 10 min each on 16 vCPUs (AMD EPYC), summing to 28 min."]}}